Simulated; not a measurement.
{"formula": "Cs2Se3", "space_group": "Cmc2_1", "property": "electronic permittivity and Born charges", "method": {"name": "HSE06 perturbation theory, with the ions held, on the structure from r²SCAN+rVV10", "program": "dft", "known_error": "In our tests of HSE06 on 19 crystals without moments, the electronic permittivity was typically 2% from the measured one, and at worst 35% too low."}, "notes": ["The indices and the reflectance, at normal incidence, hold well below the gap and above the vibrations, and the polarisability is by Clausius and Mossotti's relation. A single permittivity is a mean over directions, and the single index and the reflectance follow from the mean electronic permittivity. The principal indices are listed lowest first, and the birefringence is their spread.", "Tensors have x along a and y in the plane of a and b, and a Born tensor is that of the atom at its site's listed position, with a row for each direction of the field. An element's sites are numbered in the structure's order.", "The structure's stability wasn't tested in HSE06."], "caution": "Some of these results are doubtful; see the notes after them.", "structure": {"cell": {"a": 7.907, "b": 11.497, "c": 8.147}, "sites": [["Cs", "4a", 0, 0.076, 0], ["Cs", "4a", 0, 0.4052, 0.2213], ["Se", "4a", 0, 0.2877, 0.6777], ["Se", "8b", 0.2375, 0.3328, 0.8463]], "relaxed_in": "r²SCAN+rVV10", "starting_structure": "a measured one from the Crystallography Open Database"}, "values": {"electronic_permittivity": 4.34, "refractive_index": 2.08, "principal_refractive_indices": [1.891, 2.052, 2.291], "birefringence": 0.4, "reflectance_below_the_gap": 0.124, "electronic_polarisability_Å3_per_formula_unit": 23.3, "electronic_permittivity_tensor": [[5.25, 0, 0], [0, 3.58, 0], [0, 0, 4.21]], "born_charges_e": [{"site": "Cs1", "mean": 1.31, "tensor": [[1.34, 0, 0], [0, 1.42, 0.05], [0, 0.02, 1.18]]}, {"site": "Cs2", "mean": 1.24, "tensor": [[1.0, 0, 0], [0, 1.47, 0.08], [0, 0.1, 1.25]]}, {"site": "Se1", "mean": 0.16, "tensor": [[1.31, 0, 0], [0, -0.69, 0.43], [0, 0.55, -0.13]]}, {"site": "Se2", "mean": -1.36, "tensor": [[-1.82, -0.35, -0.5], [-0.1, -1.1, -0.07], [-0.15, -0.15, -1.15]]}]}, "ground_state": {"method": "r²SCAN+rVV10", "program": "dft", "energy_above_hull_meV_per_atom": 0, "magnetic_order": "none"}, "notes_on_the_results": {"notes": ["Where the gap without exact exchange is narrow or closed, as it is here, HSE06's electronic permittivity can be far off.", "The remaining notes are on the crystal's structure and ground state.", "At its size, the gap in r²SCAN+rVV10 is typically 20 to 40% too narrow, by our tests, and can be under half the real one."]}, "run_times": {"this_property": ["HSE06 single point (10 atoms, 36 k-points): 82 s on 16 vCPUs (Intel Xeon).", "HSE06 DFPT permittivity and Born charges with their ground state (10 atoms, 36 k-points, further k-points of its own for the field's response): 3.9 min on 32 vCPUs (AMD EPYC).", "Together these used 2.4 vCPU-hours."]}}